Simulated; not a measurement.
{"formula": "Ca2GeO4", "space_group": "Fddd", "property": "elastic stiffness", "method": {"name": "r²SCAN, from the stresses under strains of about 1% with the atoms relaxed, at 0 K", "program": "dft", "known_error": "In our tests of r²SCAN on semiconductors and insulators without moments, the bulk modulus was typically 6% from the measured one (167 crystals), and the shear modulus 4%, mostly too high (57)."}, "notes": ["The constants are the independent ones, in Voigt's notation, with x along a and y in the plane of a and b.", "The first three moduli are a polycrystal's, as Hill's means of Reuss's and Voigt's bounds, and they give the sound speeds and the Debye temperature. The hydrostatic bulk modulus is a single crystal's, in the limit of zero pressure. The minimum conductivity is Cahill's estimate of what vibrations alone would carry in the same solid fully disordered, at high temperature, and isn't the crystal's.", "An elastically stable crystal can still have unstable vibrations.", "The remaining notes are on the crystal's structure and ground state.", "The gap in r²SCAN is typically 20 to 30% too narrow, by our tests."], "structure": {"origin_choice": 2, "cell": {"a": 6.308, "b": 10.105, "c": 12.242}, "sites": [["Ca", "16f", 0.125, 0.4371, 0.125], ["Ge", "8a", 0.125, 0.125, 0.125], ["O", "32h", 0.0371, 0.2629, 0.447]], "relaxed_in": "r²SCAN", "starting_structure": "a calculated one from the Alexandria database"}, "values": {"bulk_modulus_GPa": 101, "shear_modulus_GPa": 44.8, "young_modulus_GPa": 117, "poisson_ratio": 0.31, "elastically_stable": true, "elastic_constants_GPa": {"C11": 174, "C12": 52.8, "C13": 73.7, "C22": 176, "C23": 45.3, "C33": 224, "C44": 21.3, "C55": 47.5, "C66": 41.6}, "density_g_per_cm3": 3.69, "hydrostatic_bulk_modulus_GPa": 100, "bulk_modulus_bounds_GPa": [100, 102], "shear_modulus_bounds_GPa": [40.7, 48.9], "universal_anisotropy_index": 1.0, "bulk_over_shear_modulus": 2.26, "young_moduli_along_x_y_z_GPa": [141, 158, 189], "linear_compressibilities_along_x_y_z_per_TPa": [3.47, 3.98, 2.52], "longitudinal_sound_speed_km_per_s": 6.6, "transverse_sound_speed_km_per_s": 3.49, "mean_sound_speed_km_per_s": 3.9, "debye_temperature_K": 482, "minimum_lattice_thermal_conductivity_W_per_m_K": 1.3}, "measured": ["Measured on Ca2GeO4 (γ, olivine type, Pnma): density 3.53 g/cm³."], "ground_state": {"method": "r²SCAN", "program": "dft", "energy_above_hull_meV_per_atom": 26, "magnetic_order": "none"}, "notes_on_the_results": {"notes": ["The remaining notes are on the crystal's structure and ground state.", "The crystal lies 26 meV per atom above another structure of this formula, a measured one (COD 2104154) in space group Pnma."]}, "run_times": {"this_property": ["r²SCAN relaxation in a fixed cell for the elastic constants, 7 runs (14 atoms, 5×5×5 k-mesh): from 5 s (2 steps) to 15 s (5 steps) on 16 vCPUs (AMD EPYC), summing to 81 s."]}}